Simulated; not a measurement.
{"fragment": "Al(dmap)Cl", "formula": "AlC5H12NOCl", "abbreviations": {"dmap": "1-dimethylamino-2-propoxide, C5H12NO"}, "face": "θ-CuAl₂(101)", "about": "Part of a network of reactions for the thermal atomic layer deposition of CuAl2 on itself. The slab was cut from the crystal at rev-vdW-DF2's lattice (a = 6.044, c = 4.870 Å), and is 6.3 Å thick, with its lowest 42% of atoms held and Al and Cu outermost. In rev-vdW-DF2 its surface energy is 20% above that of the lowest face that was tried, (001), at chemical potentials midway between those of the film's equilibria with its two neighbouring solids. In rev-vdW-DF2's tests of this slab with Cl, CO and an adatom, a finer k-mesh than the energies' moved an energy of adsorption by up to 0.03 eV (2.5%), a wider cell (where the site was the same) by 0.01 eV (1.1%), and more held layers by 0.11 eV (10.4%), where the percentages are of those energies' mean size. By rev-vdW-DF2's static energies this ending would take up more Al even at the film's Al-poor limit, so a lone fragment here binds to a face that would probably be partly covered. The film is taken to be this form of the crystal, though it may grow in another, or be amorphous.", "method": "Plane-wave PAW DFT. rev-vdW-DF2 made the structures and vibrations, from starts that learned potentials proposed, and r²SCAN+rVV10, optB88-vdW and RPBE are single points on those structures. optB88-vdW is close kin to rev-vdW-DF2, so their agreement shows little, and RPBE has no dispersion, so it binds large fragments too weakly. A star marks what is adsorbed. Each fragment is alone in its cell on a clean face, where a film that grows is crowded and rough. Energies are electronic, with no zero-point energy unless they say so. The slab is Al48Cu24, with its lowest 30 atoms held, in a cell of 1.41 nm² by 25 Å, with a dipole correction. Its k-mesh is 2×2 shifted for structures and 3×3 shifted for energies, which are extrapolated from a Gaussian smearing of 0.2 eV. Each energy had a search for lower electronic states. rev-vdW-DF2's also tested for a magnet, and the other methods have spin only where it found one. Free molecules and solids were relaxed in rev-vdW-DF2 too, in cells and meshes of their own, and each method has one cutoff for them and the slab. Atoms count as bonded within 1.22 times the sum of their covalent radii plus 0.1 Å, and hollows of different stacking aren't told apart. Wavenumbers are with the slab held still, so by the reduced mass the stretch of a bond to one of its atoms is too low, by up to about half where that atom is much the lighter.", "search": "The learned potential PET-MAD relaxed 112 starts, which were made by docking it at random sites. It then tried 96 changes to the lowest. Another learned potential relaxed 144 more starts. DFT relaxed 5 of the proposed structures.", "known_errors": ["Against 9 binding energies of H, O and small molecules on Ru, Rh and Ir, derived from measurements, the mean absolute error was 0.33 eV (29% of the mean size) in rev-vdW-DF2, 0.49 (43%) in r²SCAN+rVV10, 0.33 (29%) in optB88-vdW and 0.29 (25%) in RPBE. In rev-vdW-DF2, all of them were too strong. RPBE's error is mostly that of NH₃ and two alkanes, which it binds too weakly or not at all. In rev-vdW-DF2, 7 differences between them of over 0.2 eV (0.61 on average) were 25% off, and 100% had the right sign. So rev-vdW-DF2 missed our pass mark (0.2 eV and 25%, with differences under 50% off and 85% right in sign). Trends between faces are barely tested. No measured case had a halogen, a precursor or a large ligand, or was on Mo or a compound.", "In all 26 whole reactions that were checked against tabulated enthalpies (of metal halides, carbonyls and RuO₄), all four methods put the way from the gaseous precursor to the film too far uphill, by a mean 1.6 to 1.9 eV a molecule (47% to 57% of the mean size). Their spread doesn't show this error, and how it's shared among the steps is unknown.", "A random 75 early fragments were searched again, about three times as hard and from another seed. In rev-vdW-DF2 that found a state over 0.1 eV lower (3% of a mean formation energy) in 6 of them, by at most 0.8 eV. The larger ones among them had had about 50 to 65 starts on PET-MAD, where later ones have 112."], "first_starts_that_became_something_else_on_PET-MAD": {"Al(dmap)* + Cl*": 3}, "formation_energy_eV": {"reaction": "Al(solid) + 5 CH4(g) + H2O(g) + NH3(g) + HCl(g) → Al(dmap)Cl* + 7 H2(g)", "rev-vdW-DF2": 0.26, "r²SCAN+rVV10": 0.38, "optB88-vdW": -0.1, "RPBE": 2.86, "range": "2.96 eV, 329% of their mean size (0.48 eV without RPBE)", "signs": "differ"}, "in_rev-vdW-DF2": {"bonded": "Al to 1 Al and 1 Cu; O to 1 Al", "bonds_to_the_slab_Å": {"Al1–Cu(s)": [2.33], "Al1–Al(s)": [2.87], "O8–Al(s)": [1.89]}, "own_bonds_Å": {"C2–C6": 1.52, "Al1–O8": 1.88, "C6–O8": 1.45, "C6–C9": 1.54, "Al1–N12": 2.07, "C9–N12": 1.5, "N12–C13": 1.48, "N12–C17": 1.49, "Al1–Cl21": 2.17}, "bader_charge_e": 0.26, "bader_charges_e": {"Al1": 2.06, "C2": 0.02, "C6": 0.46, "O8": -1.43, "C9": 0.27, "N12": -1.12, "C13": 0.29, "C17": 0.27, "Cl21": -0.83}, "work_function_eV": {"clean": 4.6, "with_it": 3.35}, "d_band_centre_of_the_bonded_atoms_when_clean_eV": -3.3, "largest_move_of_a_slab_atom_Å": 0.13, "poses_and_their_eV_above_it_on_the_structures_mesh": [["Al to 1 Al and 1 Cu; O to 1 Al", 0.0], ["Al to 1 Al and 1 Cu; O to 1 Al", 0.05]], "structure_Å": "Al1 0.00 0.00 1.86; C2 2.58 -2.60 3.38; H3 2.60 -3.24 4.28; H4 3.17 -3.10 2.60; H5 3.04 -1.63 3.62; C6 1.15 -2.40 2.91; H7 0.73 -3.37 2.58; O8 1.12 -1.50 1.76; C9 0.27 -1.75 3.99; H10 -0.06 -2.51 4.72; H11 0.85 -0.97 4.51; N12 -0.91 -1.08 3.37; C13 -1.61 -0.24 4.38; H14 -2.45 0.28 3.88; H15 -0.92 0.51 4.78; H16 -2.01 -0.87 5.19; C17 -1.87 -2.08 2.84; H18 -2.71 -1.57 2.36; H19 -2.25 -2.71 3.67; H20 -1.39 -2.73 2.10; Cl21 0.96 1.53 3.06; Cu(s) -0.73 -0.06 -0.36; Al(s) 0.96 -1.90 -0.07"}, "run_times": ["a search for a fragment's poses with the learned potential PET-MAD (93 atoms): 719 s on 16 vCPUs (AMD EPYC).", "relaxations with a learned potential, and not DFT (93 atoms): 49 s on one shared H100.", "rev-vdW-DF2 relaxation of a slab, 6 runs (72 to 93 atoms): 53 to 562 s each on 16 vCPUs (AMD EPYC, Intel Xeon).", "rev-vdW-DF2 single point on a slab, with a search for lower electronic states, 3 runs (72 to 93 atoms): 18 to 465 s each on 16 vCPUs (AMD EPYC, Intel Xeon).", "r²SCAN+rVV10 single point on a slab, with a search for lower electronic states, 2 runs (72 to 93 atoms): 285 to 322 s each on 16 vCPUs (Intel Xeon).", "optB88-vdW single point on a slab, with a search for lower electronic states, 2 runs (72 to 93 atoms): 32 to 104 s each on 16 vCPUs (Intel Xeon).", "RPBE single point on a slab, with a search for lower electronic states, 2 runs (72 to 93 atoms): 27 to 74 s each on 16 vCPUs (AMD EPYC, Intel Xeon).", "rev-vdW-DF2 force constants of an adsorbate by finite differences in the DFT code, 4 runs (93 atoms): 553 to 1,473 s each on 16 vCPUs (AMD EPYC, Intel Xeon)."]}